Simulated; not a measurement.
{"formula": "TaNb", "space_group": "Cmmm", "property": "Bader charges", "method": {"name": "r²SCAN, with Bader's analysis of the density", "program": "our DFT code", "known_error": "In our tests on over 100 crystals, our DFT code's and VASP's mean charges of an element differed by 0.01 e in the median, and by about 0.3 e at most, in perchlorates, where our DFT code's match a calculation with all the electrons."}, "notes": ["A Bader charge is not an oxidation state: in a salt it's usually smaller, and in an alloy it also counts how the atoms share the space.", "Our own script averages the atoms' charges, and gives any maximum of the density on a bond between two like atoms of a non-metal or metalloid to those atoms.", "Electrons between the atoms, as in an electride, count as an atom's unless the density has a maximum there.", "The values leave out spin–orbit coupling."], "structure": {"cell": {"a": 3.302, "b": 4.68, "c": 4.67}, "sites": [["Ta", "2a", 0, 0, 0], ["Nb", "2c", 0.5, 0, 0.5]], "relaxed_in": "r²SCAN", "starting_structure": "a calculated one from the Materials Project"}, "values": {"mean_charges_e": {"Ta": -0.12, "Nb": 0.12}, "mean_basin_volumes_Å3": {"Ta": 18.8, "Nb": 17.3}}, "ground_state": {"method": "r²SCAN", "program": "our DFT code", "energy_above_hull_meV_per_atom": 9, "magnetic_order": "none"}, "run_times": {"this_property": ["Our DFT code, r²SCAN single point with Bader charges (2 atoms, 5,600 k-points): 33 s on 4 vCPUs (Intel Xeon)."]}}